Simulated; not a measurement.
{"formula": "Ba3GeO5", "space_group": "R3m", "property": "Raman spectrum", "method": {"name": "harmonic modes at Γ, from force constants, Born charges and Raman tensors by perturbation theory in r²SCAN, with Placzek's formula for a powder's areas at 532 nm and 300 K, off resonance", "program": "The DFT code, with our own scripts for the modes, their symmetries and their areas", "known_error": "In our tests on 40 insulators, half of 110 measured Raman lines were met within 1.4%, and nine in ten within 7%; none of those crystals had an imaginary mode at Γ."}, "notes": ["Strongest means of largest area. Widths aren't calculated, and a narrow line may stand taller.", "A mode whose frequency is imaginary or zero has no Raman strength.", "Only a few kinds of bond are examined in naming a mode's motion, so it may also stretch others.", "Polar modes are given at their transverse frequencies, with only the Raman area that is scattered within about 15 cm⁻¹ of those. Their longitudinal and oblique waves scatter at other frequencies, and are left out of the lines, the total and the shares.", "A negative frequency is an imaginary one.", "Wavevectors q are in the reciprocal axes of the conventional cell.", "The remaining notes are on the crystal's structure and ground state.", "The gap in r²SCAN is typically 20 to 30% too narrow, by our tests."], "caution": "Some of these results are doubtful; see the notes after them.", "values": {"lines_allowed_by_symmetry": 46, "strongest_line_cm-1": null, "strongest_line_percent_of_area": null, "strongest_line_efficiency_1e-9_per_cm_per_sr": null, "total_efficiency_1e-9_per_cm_per_sr": null, "lines": [{"frequency_cm-1": -47, "symmetry": "E", "area_percent_of_strongest": null, "kinetic_energy_and_motion": "Ba 68%, O 32%"}, {"frequency_cm-1": 42, "symmetry": "E", "area_percent_of_strongest": null, "kinetic_energy_and_motion": "Ba 87%"}, {"frequency_cm-1": 62, "symmetry": "E", "area_percent_of_strongest": null, "kinetic_energy_and_motion": "Ba 93%"}, {"frequency_cm-1": 73, "symmetry": "E", "area_percent_of_strongest": null, "kinetic_energy_and_motion": "Ba 92%"}, {"frequency_cm-1": 78, "symmetry": "E", "area_percent_of_strongest": null, "kinetic_energy_and_motion": "Ba 89%"}, {"frequency_cm-1": 93, "symmetry": "A1", "area_percent_of_strongest": null, "kinetic_energy_and_motion": "Ba 40%, Ge 32%, O 28%; shifts GeO₄ groups"}, {"frequency_cm-1": 95, "symmetry": "E", "area_percent_of_strongest": null, "kinetic_energy_and_motion": "Ba 74%, Ge 15%"}, {"frequency_cm-1": 100, "symmetry": "E", "area_percent_of_strongest": null, "kinetic_energy_and_motion": "Ba 64%, Ge 24%"}, {"frequency_cm-1": 101, "symmetry": "A1", "area_percent_of_strongest": null, "kinetic_energy_and_motion": "Ba 72%, O 16%"}, {"frequency_cm-1": 113, "symmetry": "E", "area_percent_of_strongest": null, "kinetic_energy_and_motion": "Ba 76%, O 19%"}, {"frequency_cm-1": 114, "symmetry": "A1", "area_percent_of_strongest": null, "kinetic_energy_and_motion": "Ba 75%"}, {"frequency_cm-1": 125, "symmetry": "E", "area_percent_of_strongest": null, "kinetic_energy_and_motion": "O 53%, Ba 40%"}, {"frequency_cm-1": 127, "symmetry": "A1", "area_percent_of_strongest": null, "kinetic_energy_and_motion": "Ba 98%"}, {"frequency_cm-1": 138, "symmetry": "E", "area_percent_of_strongest": null, "kinetic_energy_and_motion": "O 75%; turns GeO₄ groups"}, {"frequency_cm-1": 140, "symmetry": "A1", "area_percent_of_strongest": null, "kinetic_energy_and_motion": "Ge 47%, O 31%, Ba 23%; shifts GeO₄ groups"}, {"frequency_cm-1": 147, "symmetry": "A1", "area_percent_of_strongest": null, "kinetic_energy_and_motion": "Ba 63%, O 26%"}, {"frequency_cm-1": 150, "symmetry": "E", "area_percent_of_strongest": null, "kinetic_energy_and_motion": "O 63%, Ge 20%, Ba 17%"}, {"frequency_cm-1": 150, "symmetry": "A1", "area_percent_of_strongest": null, "kinetic_energy_and_motion": "Ba 40%, Ge 35%, O 26%; shifts GeO₄ groups"}, {"frequency_cm-1": 153, "symmetry": "E", "area_percent_of_strongest": null, "kinetic_energy_and_motion": "O 41%, Ba 36%, Ge 24%"}, {"frequency_cm-1": 157, "symmetry": "A1", "area_percent_of_strongest": null, "kinetic_energy_and_motion": "Ba 73%, O 23%"}, {"frequency_cm-1": 161, "symmetry": "E", "area_percent_of_strongest": null, "kinetic_energy_and_motion": "Ba 38%, O 36%, Ge 26%"}, {"frequency_cm-1": 168, "symmetry": "E", "area_percent_of_strongest": null, "kinetic_energy_and_motion": "O 56%, Ba 29%"}, {"frequency_cm-1": 188, "symmetry": "A1", "area_percent_of_strongest": null, "kinetic_energy_and_motion": "O 63%, Ba 35%"}, {"frequency_cm-1": 221, "symmetry": "E", "area_percent_of_strongest": null, "kinetic_energy_and_motion": "O 96%"}, {"frequency_cm-1": 241, "symmetry": "E", "area_percent_of_strongest": null, "kinetic_energy_and_motion": "O 96%"}, {"frequency_cm-1": 280, "symmetry": "A1", "area_percent_of_strongest": null, "kinetic_energy_and_motion": "O 89%"}, {"frequency_cm-1": 294, "symmetry": "E", "area_percent_of_strongest": null, "kinetic_energy_and_motion": "O 99%; bends GeO₄ groups"}, {"frequency_cm-1": 297, "symmetry": "E", "area_percent_of_strongest": null, "kinetic_energy_and_motion": "O 98%"}, {"frequency_cm-1": 311, "symmetry": "A1", "area_percent_of_strongest": null, "kinetic_energy_and_motion": "O 90%"}, {"frequency_cm-1": 331, "symmetry": "E", "area_percent_of_strongest": null, "kinetic_energy_and_motion": "O 90%; bends GeO₄ groups"}, {"frequency_cm-1": 344, "symmetry": "E", "area_percent_of_strongest": null, "kinetic_energy_and_motion": "O 97%"}, {"frequency_cm-1": 347, "symmetry": "A1", "area_percent_of_strongest": null, "kinetic_energy_and_motion": "O 71%, Ge 29%; bends GeO₄ groups"}, {"frequency_cm-1": 354, "symmetry": "E", "area_percent_of_strongest": null, "kinetic_energy_and_motion": "O 74%, Ge 25%; bends GeO₄ groups"}, {"frequency_cm-1": 371, "symmetry": "A1", "area_percent_of_strongest": null, "kinetic_energy_and_motion": "O 80%, Ge 19%; bends GeO₄ groups"}, {"frequency_cm-1": 377, "symmetry": "E", "area_percent_of_strongest": null, "kinetic_energy_and_motion": "O 81%, Ge 18%; bends GeO₄ groups"}, {"frequency_cm-1": 383, "symmetry": "E", "area_percent_of_strongest": null, "kinetic_energy_and_motion": "O 78%, Ge 21%; bends GeO₄ groups"}, {"frequency_cm-1": 403, "symmetry": "A1", "area_percent_of_strongest": null, "kinetic_energy_and_motion": "O 85%; bends GeO₄ groups"}, {"frequency_cm-1": 674, "symmetry": "A1", "area_percent_of_strongest": null, "kinetic_energy_and_motion": "O 81%, Ge 19%; stretches Ge–O antisymmetrically"}, {"frequency_cm-1": 680, "symmetry": "E", "area_percent_of_strongest": null, "kinetic_energy_and_motion": "O 82%, Ge 18%; stretches Ge–O antisymmetrically"}, {"frequency_cm-1": 691, "symmetry": "E", "area_percent_of_strongest": null, "kinetic_energy_and_motion": "O 82%, Ge 18%; stretches Ge–O antisymmetrically"}, {"frequency_cm-1": 696, "symmetry": "A1", "area_percent_of_strongest": null, "kinetic_energy_and_motion": "O 81%, Ge 19%; stretches Ge–O antisymmetrically"}, {"frequency_cm-1": 706, "symmetry": "E", "area_percent_of_strongest": null, "kinetic_energy_and_motion": "O 83%, Ge 17%; stretches Ge–O antisymmetrically"}, {"frequency_cm-1": 729, "symmetry": "A1", "area_percent_of_strongest": null, "kinetic_energy_and_motion": "O 99%; stretches Ge–O symmetrically"}, {"frequency_cm-1": 740, "symmetry": "A1", "area_percent_of_strongest": null, "kinetic_energy_and_motion": "O 91%; stretches Ge–O"}, {"frequency_cm-1": 749, "symmetry": "A1", "area_percent_of_strongest": null, "kinetic_energy_and_motion": "O 99%; stretches Ge–O symmetrically"}, {"frequency_cm-1": 763, "symmetry": "A1", "area_percent_of_strongest": null, "kinetic_energy_and_motion": "O 92%; stretches Ge–O"}], "optical_modes_by_where_symmetry_allows_them": {"Raman and infrared": "20A1 + 26E", "neither Raman nor infrared": "6A2"}, "mean_electronic_permittivity": 3.37}, "structure": {"cell": {"a": 7.97, "c": 28.651}, "sites": [["Ba", "9b", 0.1569, 0.8431, 0], ["Ba", "9b", 0.1709, 0.8291, 0.7739], ["Ba", "9b", 0.1718, 0.8282, 0.5516], ["Ge", "3a", 0, 0, 0.226], ["Ge", "3a", 0, 0, 0.443], ["Ge", "3a", 0, 0, 0.6618], ["O", "3a", 0, 0, 0.0584], ["O", "3a", 0, 0, 0.288], ["O", "3a", 0, 0, 0.5042], ["O", "3a", 0, 0, 0.6004], ["O", "3a", 0, 0, 0.8185], ["O", "3a", 0, 0, 0.9421], ["O", "9b", 0.1208, 0.8792, 0.6819], ["O", "9b", 0.2122, 0.7878, 0.0898], ["O", "9b", 0.2125, 0.7875, 0.872]], "relaxed_in": "r²SCAN", "starting_structure": "a calculated one from the Materials Project"}, "ground_state": {"method": "r²SCAN", "program": "dft", "energy_above_hull_meV_per_atom": 60, "magnetic_order": "none"}, "notes_on_the_results": {"notes": ["Its lines under 50 cm⁻¹ aren't counted among the strongest, in the shares or in the efficiencies. They lie close to the laser's own line, and their areas go nearly as the inverse square of an unsure frequency. As calculated, and in percent of the strongest line above 50 cm⁻¹, the area is 2 at 42 cm⁻¹.", "By the unsettled areas, the line of largest area above 50 cm⁻¹, at 763 cm⁻¹ and of symmetry A1, has an efficiency of 33.9 × 10⁻⁹ per cm and steradian, and 14% of the area of all the transverse lines above 50 cm⁻¹. Together, they have 247 × 10⁻⁹ per cm and steradian.", "The line at 729 cm⁻¹ is 93% as strong as the strongest, so a small error could make them change places.", "No strongest line or area counts as a value, since the structure is unstable as calculated.", "In the vibration at 763 cm⁻¹, with the largest move of an atom taken as 0.1 Å, the first-order changes of length include −0.01 to +0.11 Å for Ge–O (1.75 to 1.78 Å long, and changing most at 1.75) and −0.05 to 0.00 Å for Ba–O (2.64 to 2.93 Å long, and changing most at 2.73).", "For the three strongest lines above 50 cm⁻¹ by the unsettled areas, the sites with at least 15% of the kinetic energy are: O3 (44%) and O4 (35%) in the A1 line at 763 cm⁻¹; O9 (83%) in the A1 line at 729 cm⁻¹; O8 (56%) and O7 (23%) in the A1 line at 740 cm⁻¹. An element's sites are numbered in the structure's order.", "An imaginary frequency means that in r²SCAN the crystal would distort along that vibration. Moving the atoms along the vibration at 47i cm⁻¹ would lower the space group to Cm, or further, depending on how its components are combined.", "An imaginary mode, A2 at 41i cm⁻¹, isn't Raman-active, and so isn't among the lines.", "Its harmonic spectrum, by frozen waves, has a mode of 47i cm⁻¹ at q = (0, 0, 3/2), so the crystal may distort at 0 K, and all of this is for the undistorted structure.", "The remaining notes are on the crystal's structure and ground state.", "The crystal lies 60 meV per atom above another structure of this formula, one from the Materials Project in space group P4/ncc."]}, "run_times": {"this_property": ["r²SCAN DFPT Γ-point phonons, permittivity and Born charges with their ground state (27 atoms, 25 k-points, further k-points of its own for the field's response): 72 s on 16 vCPUs (AMD EPYC).", "r²SCAN DFPT Raman tensors and χ⁽²⁾ with their ground state (27 atoms, 2×2×2 k-mesh, 4×4×4 k-mesh for the density and further k-points of its own for the field's response): 4.4 min on 16 vCPUs (Intel Xeon).", "Together these used 90 vCPU-minutes."]}}